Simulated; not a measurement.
{"formula": "Ti3GeC2", "space_group": "P6_3/mmc", "property": "the optical frequencies, with the atoms that move in each", "method": {"name": "lattice dynamics at Γ, starting from the crystal as relaxed in RPBE", "program": "our DFT code", "run_in": "RPBE", "as_run": ["Our DFT code calculated the vibrations at Γ by perturbation theory in RPBE, for the relaxed crystal."], "in_general": "The harmonic frequencies at the zone centre of the primitive cell are calculated in the ground state's own method and magnetic order, for a metal or an insulator. They leave out the longitudinal shift, anharmonicity and the rest of the zone, so they can't show that a crystal is stable. Against 15 or more crystals' measurements, r²SCAN's and HSE06's highest frequency was typically 2 or 3% off, more if soft. Our DFT code gives the force constants, or VASP the forces on displaced atoms, from which our own scripts take them. The scripts impose the crystal's symmetry and the acoustic sum rule, and find the modes."}, "notes": ["Our DFT code calculated the vibrations at Γ by perturbation theory in RPBE, for the relaxed crystal."], "values": {"lowest_optical_vibration_at_Γ_in_cm⁻¹": 79, "highest_vibration_at_Γ_without_the_longitudinal_shift_in_cm⁻¹": 645}, "structure": {"cell": {"a": 3.116, "c": 18.034}, "sites": [["Ti", "2a", 0, 0, 0], ["Ti", "4f", "1/3", "2/3", 0.1318], ["Ge", "2b", 0, 0, 0.25], ["C", "4f", "1/3", "2/3", 0.5715]], "relaxed_in": "RPBE", "starting_structure": "a calculated one from the Materials Project"}, "notes_on_the_results": {"notes": ["Optical vibrations at Γ in cm⁻¹, each with the element that has the largest share of its kinetic energy: 79 (×2, 86% Ti), 84 (×2, 90% Ge), 115 (×2, 69% Ge), 124 (87% Ti), 149 (76% Ge), 174 (×2, 93% Ti), 175 (×2, 83% Ti), 226 (67% Ge), 261 (94% Ti), 262 (×2, 99% Ti), 264 (×2, 100% Ti), 285 (73% Ti), 383 (97% Ti), 389 (93% Ti), 540 (84% C), 546 (83% C), 594 (×2, 93% C), 596 (×2, 93% C), 596 (×2, 86% C), 597 (×2, 86% C), 639 (94% C), 645 (94% C).", "Each element's frequency in cm⁻¹, if one of its atoms moved in every primitive cell, all in step, with the other atoms held, as a root mean square over sites and directions: Ti 268, Ge 138 and C 565. That leaves out the forces between an atom and its own copies, the nearest 3.1 Å away, so an atom that moved alone could be far faster. The root mean square of all the frequencies at Γ, with the three acoustic ones as zero, is 381 cm⁻¹."]}, "run_times": {"this_calculation": ["Our DFT code, RPBE DFPT Γ-point phonons with their ground state (12 atoms, 768 k-points): 2.8 min on 16 vCPUs (Intel Xeon)."]}}